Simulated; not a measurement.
{"material": "amorphous LuTbO₃ on GaN", "family": "amorphous insulators on GaN and silicon carbide", "design": {"channel": "GaN", "host": "Tb", "guest": "Lu", "share": 0.5, "nitrogen": 0}, "what": "one cell of amorphous LuTbO₃", "formula": "Lu20Tb20O60", "method": "Quenched from the melt with the learned potential PET-MAD, which also gave the vibrations, and relaxed with its cell in r²SCAN (our DFT code). The gap with vibrations is from one snapshot, so its difference from the gap at rest is noisy. A gap is at Γ. It passes over one filled level for every 20 anions, and up to as many empty ones that are spread over fewer than ten atoms. The optical permittivity is from r²SCAN in VASP.", "check_against_measurements": {"summary": "Barriers for holes were compared with 18 photoemission values from three groups, mostly of simple oxides on GaN. A change of insulator within one group's values was 0.63 eV off, against 1.03 eV for predicting no change, but among the metal oxides alone it was hardly better than predicting no change. Barriers for electrons failed the same check (1.6 eV off, no better than no change), and oxynitrides, the interface's own dipole and the other properties are unchecked.", "properties": {"barrier for holes": {"bar": "missed, with an error in a change of 0.63 eV, where 0.5 was allowed and predicting no change gives 1.03", "least_change_taken_as_resolved": "0.65 eV"}}, "failed": {"barrier for electrons": "an error in a change of 1.63 eV, against a bar of 0.50 and 1.60 for predicting no change"}}, "known_limit": "Against 12 measured cases on GaN and SiC, ten of this method's conduction edges were within about 0.8 eV, as often high as low. MgO's was about 3 eV too low, and that of an oxide of Al and Ti 1.5 eV too high. So a change in the barrier for electrons between insulators was no better than predicting none. Where our DFT code holds a lanthanide's 4f shell in the core, it uses pslibrary's PAW files with an added f projector. That projector was set by agreement with VASP, so a repeat in VASP isn't wholly independent.", "caveats": ["The learned potential treated Tb as Y. DFT has Tb with its 4f shell in the core, so the edges leave out any 4f levels.", "By our own rule, a cell is partly crystallised if its cations' strongest Bragg peak is over half a perfect crystal's. Glassy ones have 0.15 to 0.4 of it, and some lie between.", "The hybrid's gaps of these glasses can miss those of real films by about 2 eV either way. Silica's is 9.9 eV against a measured 8.9 (Afanas'ev and Stesmans, 2000), and MgO's barriers on GaN are 2.3 eV for holes and 0.1 for electrons, against a measured 1.2 and 2.8 (Supardan and colleagues, 2019)."], "quench_ps": 14.4, "partly_crystallised": false, "density_g_cm3": 8.631, "optical_permittivity_zz": 3.789, "gap_ev": {"r2scan": 3.848, "hse06": 4.957, "dielectric_dependent_pbe0": 5.816, "dielectric_dependent_pbe0_with_vibrations": 5.605}, "cations": {"Lu": {"anions_around": 5.95, "median_bond_angstrom": 2.225}, "Tb": {"anions_around": 6.1, "median_bond_angstrom": 2.292}}, "largest_force_left_ev_angstrom": 0.028, "structure_from_learned_potential": {"lattice_angstrom": [[11.373, 0.0, 0.0], [0.0, 11.373, 0.0], [0.0, 0.0, 11.373]], "sites_fractional": [["O", 0.3639, 0.9445, 0.0773], ["Lu", 0.3267, 0.3376, 0.8313], ["Lu", 0.0426, 0.019, 0.1561], ["Lu", 0.9431, 0.7464, 0.0874], ["O", 0.4852, 0.3363, 0.1506], ["O", 0.2578, 0.3338, 0.6576], ["O", 0.306, 0.5724, 0.5825], ["Lu", 0.0954, 0.7685, 0.385], ["Lu", 0.2592, 0.805, 0.1622], ["Tb", 0.3886, 0.5094, 0.055], ["O", 0.9156, 0.127, 0.736], ["O", 0.9657, 0.6291, 0.9432], ["Lu", 0.5772, 0.4081, 0.2923], ["Tb", 0.2747, 0.0091, 0.4182], ["O", 0.795, 0.855, 0.6783], ["O", 0.1059, 0.8565, 0.0559], ["O", 0.4963, 0.5358, 0.4023], ["O", 0.1539, 0.158, 0.1017], ["Lu", 0.6545, 0.5571, 0.535], ["O", 0.9615, 0.12, 0.2942], ["Tb", 0.5508, 0.2075, 0.0122], ["Lu", 0.7537, 0.9764, 0.0414], ["O", 0.523, 0.9813, 0.5717], ["O", 0.9436, 0.8527, 0.4612], ["O", 0.1555, 0.9198, 0.2855], ["Tb", 0.649, 0.8434, 0.5389], ["O", 0.4529, 0.7974, 0.29], ["Tb", 0.5803, 0.1195, 0.442], ["O", 0.6632, 0.9307, 0.3635], ["Lu", 0.4347, 0.6249, 0.7223], ["O", 0.3027, 0.7417, 0.7974], ["O", 0.171, 0.2347, 0.8649], ["Tb", 0.8094, 0.2681, 0.5684], ["O", 0.3822, 0.9813, 0.8243], ["O", 0.4909, 0.2876, 0.403], ["O", 0.6873, 0.326, 0.9674], ["O", 0.2161, 0.4746, 0.9192], ["Lu", 0.9423, 0.9425, 0.7853], ["O", 0.0361, 0.5588, 0.7194], ["O", 0.7961, 0.6352, 0.1602], ["O", 0.9979, 0.3943, 0.2618], ["Tb", 0.547, 0.0771, 0.7408], ["Tb", 0.1299, 0.4721, 0.5791], ["O", 0.7901, 0.352, 0.742], ["Tb", 0.8696, 0.538, 0.3224], ["O", 0.9364, 0.364, 0.9431], ["Lu", 0.6133, 0.3995, 0.7994], ["O", 0.214, 0.0605, 0.5894], ["O", 0.7622, 0.4259, 0.4588], ["Lu", 0.8308, 0.2176, 0.8841], ["O", 0.0223, 0.5973, 0.4632], ["O", 0.8509, 0.8599, 0.93], ["Tb", 0.6318, 0.7144, 0.2371], ["O", 0.5284, 0.4659, 0.6457], ["O", 0.2422, 0.4112, 0.1522], ["O", 0.8854, 0.1242, 0.05], ["O", 0.1207, 0.0084, 0.8116], ["O", 0.5645, 0.5572, 0.1474], ["O", 0.2473, 0.8243, 0.5021], ["Lu", 0.8483, 0.9741, 0.3587], ["O", 0.0236, 0.6606, 0.2352], ["O", 0.7306, 0.6776, 0.4075], ["O", 0.3316, 0.6909, 0.0345], ["O", 0.7668, 0.1579, 0.3968], ["O", 0.5497, 0.7536, 0.8149], ["Lu", 0.4258, 0.8247, 0.93], ["Tb", 0.9318, 0.7111, 0.6026], ["Tb", 0.1384, 0.6488, 0.8618], ["Tb", 0.7313, 0.7356, 0.8288], ["O", 0.8764, 0.9094, 0.1849], ["Lu", 0.0634, 0.2614, 0.3773], ["Tb", 0.1084, 0.1785, 0.6926], ["O", 0.3598, 0.2144, 0.0044], ["Lu", 0.889, 0.497, 0.8184], ["O", 0.5243, 0.7075, 0.5719], ["Lu", 0.7198, 0.4919, 0.0629], ["O", 0.4243, 0.0781, 0.3148], ["O", 0.0539, 0.8006, 0.7222], ["Lu", 0.8105, 0.2123, 0.2117], ["Tb", 0.2306, 0.8956, 0.6932], ["O", 0.013, 0.2974, 0.5552], ["Lu", 0.38, 0.6917, 0.4387], ["O", 0.6164, 0.8449, 0.0797], ["O", 0.6409, 0.188, 0.6134], ["O", 0.4972, 0.2482, 0.8153], ["O", 0.4535, 0.4872, 0.874], ["O", 0.6534, 0.106, 0.1559], ["O", 0.2476, 0.6696, 0.3036], ["Tb", 0.1088, 0.3352, 0.0169], ["O", 0.7177, 0.5519, 0.8881], ["O", 0.2101, 0.1688, 0.3455], ["O", 0.2094, 0.4062, 0.4125], ["Tb", 0.3237, 0.2335, 0.2078], ["Tb", 0.3893, 0.3977, 0.5189], ["Lu", 0.1489, 0.514, 0.2741], ["O", 0.7527, 0.3894, 0.2179], ["Tb", 0.5149, 0.9589, 0.2055], ["O", 0.6726, 0.0778, 0.896], ["O", 0.7822, 0.6139, 0.6737], ["Tb", 0.2479, 0.0664, 0.9504]]}, "structure_after_r2scan": {"lattice_angstrom": [[11.278, -0.065, -0.57], [-0.065, 11.476, 0.177], [-0.57, 0.177, 11.385]], "sites_fractional": [["O", 0.363, 0.9357, 0.0728], ["Lu", 0.329, 0.3359, 0.833], ["Lu", 0.0439, 0.0198, 0.1592], ["Lu", 0.9373, 0.7456, 0.0847], ["O", 0.5049, 0.3455, 0.141], ["O", 0.2595, 0.3284, 0.6552], ["O", 0.3074, 0.5688, 0.581], ["Lu", 0.0956, 0.7684, 0.3835], ["Lu", 0.2601, 0.8062, 0.1634], ["Tb", 0.3804, 0.5101, 0.0559], ["O", 0.9095, 0.1274, 0.7317], ["O", 0.9653, 0.6378, 0.9404], ["Lu", 0.5819, 0.4171, 0.3045], ["Tb", 0.2932, 0.0069, 0.4271], ["O", 0.7906, 0.856, 0.6711], ["O", 0.0951, 0.8609, 0.0608], ["O", 0.4883, 0.5329, 0.409], ["O", 0.164, 0.1468, 0.1005], ["Lu", 0.6523, 0.5609, 0.5411], ["O", 0.9681, 0.1197, 0.2949], ["Tb", 0.5538, 0.2073, 0.0118], ["Lu", 0.7508, 0.9758, 0.0386], ["O", 0.5002, 0.9886, 0.5499], ["O", 0.9579, 0.859, 0.4616], ["O", 0.1671, 0.9185, 0.2875], ["Tb", 0.6377, 0.8505, 0.5315], ["O", 0.458, 0.7998, 0.2989], ["Tb", 0.5847, 0.1273, 0.4318], ["O", 0.6674, 0.943, 0.3643], ["Lu", 0.4375, 0.6232, 0.7279], ["O", 0.3054, 0.7352, 0.7936], ["O", 0.1726, 0.2308, 0.8568], ["Tb", 0.8102, 0.2715, 0.5705], ["O", 0.3819, 0.9772, 0.8241], ["O", 0.4773, 0.2898, 0.3861], ["O", 0.7003, 0.3191, 0.9769], ["O", 0.2228, 0.4699, 0.9147], ["Lu", 0.9389, 0.9408, 0.7853], ["O", 0.0365, 0.5571, 0.7227], ["O", 0.784, 0.6337, 0.1537], ["O", 0.9921, 0.387, 0.265], ["Tb", 0.5356, 0.0799, 0.7331], ["Tb", 0.129, 0.4761, 0.5855], ["O", 0.7858, 0.3535, 0.7414], ["Tb", 0.8719, 0.5316, 0.3184], ["O", 0.9484, 0.3537, 0.9384], ["Lu", 0.6169, 0.3953, 0.8016], ["O", 0.206, 0.0575, 0.5819], ["O", 0.7415, 0.4298, 0.4541], ["Lu", 0.8326, 0.2129, 0.8822], ["O", 0.0141, 0.6028, 0.4677], ["O", 0.8446, 0.8644, 0.9292], ["Tb", 0.6386, 0.7222, 0.2375], ["O", 0.5283, 0.47, 0.6497], ["O", 0.2459, 0.4111, 0.1565], ["O", 0.888, 0.1199, 0.0513], ["O", 0.1206, 0.0055, 0.8044], ["O", 0.5506, 0.5697, 0.1638], ["O", 0.2518, 0.8181, 0.5064], ["Lu", 0.8541, 0.9797, 0.3574], ["O", 0.0153, 0.6513, 0.2362], ["O", 0.7288, 0.6901, 0.422], ["O", 0.3101, 0.691, 0.03], ["O", 0.7731, 0.1698, 0.3936], ["O", 0.5521, 0.7495, 0.8288], ["Lu", 0.4303, 0.8218, 0.9346], ["Tb", 0.9264, 0.7113, 0.597], ["Tb", 0.1434, 0.6535, 0.8692], ["Tb", 0.7363, 0.7292, 0.8251], ["O", 0.8754, 0.9028, 0.1901], ["Lu", 0.0761, 0.2585, 0.3853], ["Tb", 0.1066, 0.1725, 0.6851], ["O", 0.3599, 0.2181, 0.005], ["Lu", 0.8933, 0.4975, 0.8245], ["O", 0.5284, 0.7069, 0.5818], ["Lu", 0.6826, 0.491, 0.0633], ["O", 0.4267, 0.0763, 0.3012], ["O", 0.0493, 0.7995, 0.7296], ["Lu", 0.818, 0.2237, 0.2062], ["Tb", 0.2237, 0.8912, 0.6902], ["O", 0.0103, 0.3008, 0.551], ["Lu", 0.3803, 0.6881, 0.4408], ["O", 0.6059, 0.8497, 0.0759], ["O", 0.6371, 0.1863, 0.6088], ["O", 0.4942, 0.2461, 0.8103], ["O", 0.4665, 0.4826, 0.8869], ["O", 0.6623, 0.1014, 0.1534], ["O", 0.2428, 0.6686, 0.3007], ["Tb", 0.1241, 0.3223, 0.0095], ["O", 0.7218, 0.5446, 0.8905], ["O", 0.2298, 0.178, 0.3551], ["O", 0.2017, 0.4131, 0.4175], ["Tb", 0.3405, 0.2343, 0.216], ["Tb", 0.3855, 0.3934, 0.5172], ["Lu", 0.1474, 0.5097, 0.2653], ["O", 0.7496, 0.396, 0.2195], ["Tb", 0.52, 0.9597, 0.2059], ["O", 0.6706, 0.0809, 0.8894], ["O", 0.7859, 0.6128, 0.6801], ["Tb", 0.2491, 0.0611, 0.9518]]}, "run_times": ["r²SCAN and HSE06 on the channel's crystal in our DFT code (4 atoms): 11 s on 16 vCPUs (Intel Xeon).", "melt, quench and vibrations of the glass with PET-MAD, 6 runs (100 atoms): 1,041 to 2,554 s each on 4 vCPUs (AMD EPYC).", "r²SCAN relaxation of the glass in our DFT code, 6 runs (100 atoms): 253 to 709 s each on 16 vCPUs (Intel Xeon).", "levels of the glass in our DFT code, once with HSE06 and twice with dielectric-dependent PBE0, 6 runs (100 atoms): 587 to 785 s each on 16 vCPUs (Intel Xeon).", "melt and quench of the insulator on the channel with PET-MAD, 10 runs (282 atoms): 692 to 1,531 s each on 16 vCPUs (AMD EPYC, Intel Xeon).", "r²SCAN relaxation of the stack in our DFT code, 10 runs (372 atoms): 395 to 1,055 s each on 16 vCPUs (Intel Xeon)."]}